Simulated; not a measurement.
{"formula": "MgNiAs2O7", "space_group": "P2_1/c", "property": "magnetic ground state among collinear orders", "method": {"name": "r²SCAN+U (U = 2.4 eV on Ni)", "program": "dft", "known_error": "On oxides and halides with a U in our tests, it told rightly whether a magnet has a net moment or is an antiferromagnet in 158 of 184, missed measured ordered moments by 0.3 μB on average, and gave an order to 10 of 11 that really have none. Its competing phases and elements may have used any of our builds. Put on one zero, their energies agreed within 0.13 meV per atom in nine of ten, but about one magnetic run in fifty ended in another state."}, "notes": ["The moments are spins alone, and a site's is that within a sphere whose radius is about 0.4 of its atom's shortest bond.", "A label such as O6 counts that element's sites, in the structure's order.", "In our tests on oxides of divalent Mn or Ni, the gap in r²SCAN with a U was mostly too narrow, by up to 1.8 eV."], "caution": "Some of these results are doubtful; see the notes after them.", "structure": {"cell": {"a": 7.17, "b": 8.498, "c": 9.542, "beta": 114.28}, "sites": [["Mg", "4e", 0.234, 0.0686, 0.1115], ["Ni", "4e", 0.3105, 0.0648, 0.6784], ["As", "4e", 0.0501, 0.7346, 0.7357], ["As", "4e", 0.474, 0.7234, 0.037], ["O", "4e", 0.0187, 0.5941, 0.6054], ["O", "4e", 0.1486, 0.2456, 0.7143], ["O", "4e", 0.117, 0.5931, 0.1917], ["O", "4e", 0.2371, 0.6596, 0.9064], ["O", "4e", 0.3697, 0.239, 0.5537], ["O", "4e", 0.4498, 0.6029, 0.6121], ["O", "4e", 0.4757, 0.0749, 0.3376]], "relaxed_in": "r²SCAN+U (U = 2.4 eV on Ni)", "starting_structure": "a calculated one from the Materials Project"}, "values": {"magnetic_order": "antiferromagnetic", "kind_of_order_is_decided_in_this_method": true, "net_moment_μB_per_formula_unit": 0.0, "site_moments_μB": {"Ni": [1.7, -1.7], "O6": [0.04, -0.04], "O7": [0.03, -0.03]}, "list_of_orders": [{"order": "the ground state's order (spins opposed in all of the Ni–Ni pairs at 4.49 Å, all at 4.92 Å and all at 5.27 Å)", "energy_meV_per_magnetic_atom": -1.9}, {"order": "spins opposed in all of the Ni–Ni pairs at 4.49 Å, none at 4.92 Å and none at 5.27 Å", "energy_meV_per_magnetic_atom": -1.7}, {"order": "spins opposed in none of the Ni–Ni pairs at 4.49 Å, none at 4.92 Å and all at 5.27 Å", "energy_meV_per_magnetic_atom": -1.5}, {"order": "spins opposed in none of the Ni–Ni pairs at 4.49 Å, all at 4.92 Å and none at 5.27 Å", "energy_meV_per_magnetic_atom": -1.3}, {"order": "parallel spins", "energy_meV_per_magnetic_atom": 0}]}, "ground_state": {"method": "r²SCAN+U", "program": "dft", "energy_above_hull_meV_per_atom": 14}, "notes_on_the_results": {"notes": ["By their coarse meshes of k-points, the list's energies can be several meV off.", "Spins are opposed in all of the Ni–Ni pairs at 4.49 Å and in all at 4.92 Å. The spins form alternating (100) layers, 2.5 to 4.1 Å apart.", "This is the lowest state found from 14 collinear starts. The list's distances and energies, per Ni, are from rougher runs with fewer k-points, on the structure relaxed from parallel spins. With the full k-points, and relaxed only where that promised a gain, this state lies 1.9 meV per Ni below parallel spins. Relaxing this order promised next to no gain, so its structure is the one to which the parallel start relaxed. The list leaves out further states, from −1.0 up."]}}